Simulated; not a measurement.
{"formula": "RbTl2YCl6", "space_group": "R3", "property": "effective masses", "method": {"name": "r²SCAN+rVV10 without spin–orbit coupling or phonons, as the bare bands' conductivity masses, averaged over each edge's carriers at 300 K", "program": "The DFT code and BoltzTraP2 26.3.1"}, "notes": ["A carrier's mass is the harmonic mean over directions.", "The distance to the next band is the least at one k-point, among the states within 0.1 eV of the edge.", "Spin–orbit coupling on its heavy atoms can change the masses markedly.", "Coordinates of k are in the reciprocal axes of the conventional cell.", "The remaining notes are on the crystal's structure and ground state.", "The gap of a halide in r²SCAN+rVV10 is typically 25 to 35% too narrow, by our tests.", "With spin–orbit coupling a gap in r²SCAN+rVV10 is usually too narrow, so it needn't be nearer the real one than the gap without."], "caution": "Some of these results are doubtful; see the notes after them.", "structure": {"cell": {"a": 7.927, "c": 17.959}, "sites": [["Rb", "3a", 0, 0, 0], ["Tl", "3a", 0, 0, 0.2281], ["Tl", "3a", 0, 0, 0.7429], ["Y", "3a", 0, 0, 0.5152], ["Cl", "9b", 0.0063, 0.7433, 0.6084], ["Cl", "9b", 0.0793, 0.3603, 0.1065]], "relaxed_in": "r²SCAN+rVV10", "starting_structure": "a calculated one from the Alexandria database"}, "values": {"electron_mass_mₑ": 1.1, "electron_masses_by_direction_mₑ": {"in the ab plane": 1.5, "along c": 0.77}, "electron_density_of_states_mass_mₑ": 2.9, "effective_density_of_conduction_states_at_300_K_per_cm3": 1.2e+20, "conduction_bottom_at": "zone-boundary point k = (0, 0.5, 1)", "distance_to_the_next_conduction_band_eV": 0.23, "hole_mass_mₑ": 4.5, "hole_masses_by_direction_mₑ": {"in the ab plane": 4.2, "along c": 5.3}, "hole_density_of_states_mass_mₑ": 4.6, "effective_density_of_valence_states_at_300_K_per_cm3": 2.5e+20, "valence_top_at": "zone-boundary point k = (0, 0, 1.5)", "distance_to_the_next_valence_band_eV": 0.16}, "ground_state": {"method": "r²SCAN+rVV10", "program": "dft", "energy_above_hull_meV_per_atom": 52, "magnetic_order": "none"}, "notes_on_the_results": {"notes": ["The remaining notes are on the crystal's structure and ground state.", "The crystal's relaxation moved far from the starting structure."], "on_the_method": {"known_error": "We have no test on bands as narrow as its holes', whose masses depend strongly on the functional, and whose real carriers often hop as small polarons."}}, "run_times": {"this_property": ["r²SCAN+rVV10 single point with band energies (10 atoms, 3×3×3 k-mesh, bands at 30 k-points): 14 s on 4 vCPUs (Intel Xeon).", "r²SCAN+rVV10 single point with band energies, 4 runs (10 atoms, 3×3×3 k-mesh): from 8 s (bands at 227 k-points) to 17 s (bands at 270 k-points) on 16 vCPUs, summing to 49 s.", "BoltzTraP2, band interpolation and Boltzmann transport (10 atoms, 5 bands, 491 irreducible k-points): 5 s on 4 vCPUs (AMD EPYC).", "Together these used 14 vCPU-minutes."]}}